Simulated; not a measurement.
{"formula": "AgCrSe2", "space_group": "R-3m", "property": "altermagnetism and spin splitting", "method": {"name": "r²SCAN", "program": "dft", "known_error": "Its classing of a given order agreed with a second analysis for all 137 antiferromagnets in our tests, so it is as sure as the calculated order and structure."}, "notes": ["The remaining notes are on the crystal's structure and ground state.", "The crystal lies 11 meV per atom above another structure of this formula, a measured one (COD 9012117) in space group R3m.", "r²SCAN can choose the wrong magnetic order, or give one to a crystal that really has none."], "caution": "The crystal's structure or ground state is in some doubt; see the notes after the results.", "structure": {"cell": {"a": 3.714, "c": 22.907}, "sites": [["Ag", "3a", 0, 0, 0], ["Cr", "3b", 0, 0, 0.5], ["Se", "6c", 0, 0, 0.1081]], "relaxed_in": "r²SCAN", "starting_structure": "a calculated one from the Alexandria database"}, "values": {"is_altermagnet": false, "largest_spin_moment_within_a_sphere_μB": 2.9}, "measured": ["Measured on AgCrSe2 (layered R3m, ordered Ag): ordered moment 2.58 μB (for Cr, 1.5 K, neutron powder diffraction).", "Measured on CrAgSe2 (R3m): ordered moment 2.53 μB (for Cr, at 1.5 K, by neutron diffraction, on a powder)."], "ground_state": {"method": "r²SCAN", "program": "dft", "energy_above_hull_meV_per_atom": 11, "magnetic_order": "antiferromagnetic"}, "notes_on_the_results": {"notes": ["In the calculated order, spins are parallel out to 7.43 Å, and opposed in all of the Cr–Cr pairs at 7.93 Å and in all at 8.76 Å. The real crystal's pattern can be another.", "It isn't an altermagnet, since a translation takes one spin's atoms to the other's, which makes the two spins' bands the same at every k-point. None of the orders that were searched is one.", "The remaining notes are on the crystal's structure and ground state.", "Without a U, the gap in r²SCAN of a compound with moments on an open d shell can be several times too narrow."]}}